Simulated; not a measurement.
{"formula": "K3PuO4(OH)2·2H2O", "space_group": "P2_1/c", "property": "lattice thermal conductivity", "of": {"temperature_K": 300}, "method": {"name": "the phonons' Boltzmann equation with three-phonon, four-phonon and isotope scattering but none by spins, and wave-like tunnelling between branches, on forces from r²SCAN", "program": "The DFT code, and phono3py 4.13, with our own scripts for the force constants, the four-phonon rates and the isotopes' scattering", "known_error": "In our test of r²SCAN near 300 K on 7 crystals with such strongly damped phonons, it was typically a factor of 1.4 from the measured value, and mostly too low. None of those was a metal or a magnet, or held hydrogen. Our first tests had four-phonon rates from the quartic constants alone. With this record's method, on r²SCAN's or r²SCAN+rVV10's forces from the DFT code, 68 crystals' conductivities near 300 K lay a median of 12% above their measured values, and missed them by a factor of 1.3 on average. Most of those have no molecular ion."}, "notes": ["The crystal is taken as perfectly ordered, and any mixing of its elements on one kind of site, as in a solid solution, would usually lower the conductivity, and greatly if their masses differ widely.", "The conductivity is a mean over directions, for the perfect lattice as it is at 0 K, whether or not that survives to this temperature.", "The force constants were fitted to the forces in 70 randomly displaced supercells, with Born charges found by perturbation theory with PBEsol+U, on the crystal as relaxed in that, with a U of 4 eV on Pu.", "The forces are those of the ferromagnetic state that was calculated, at 0 K. Heat that the spins carry is left out, and so is their scattering of phonons. That scattering would lower the lattice's part, above all where the spins are disordered. In our test at 300 K, MnF₂, MnO and MnTe, and NiO and Fe₂O₃ with a U, came out at 0.7 to 1.4 times their measured conductivities, but Cr₂O₃ at 3.4 times.", "The strongest bonds set the cubic forces' share, which says little of a loosely held atom.", "The carriers' medians are weighted by the heat that each mode carries, and that of the free path needn't be the product of the other two. These medians follow whichever modes still carry the heat, so more scattering can raise them.", "Branches are counted from the lowest at each wavevector.", "The phonons' mesh has 125 wavevectors, and a listed mode's share of the heat is that of all its equivalent wavevectors together. The modes nearest Γ also stand for the longer waves that the mesh misses, so their shares, and those of the lowest frequencies, depend on the mesh.", "Tunnelling between branches is in the conductivity, and is left out of the shares of the heat and of the medians.", "Hydrogen's zero-point motion is large, and its effect on the force constants is left out. In our test, r²SCAN gave LiH 1.5 times its measured conductivity, and NaH 3 times a pressed pellet's.", "An element's sites are numbered in the order in which the structure lists them.", "The heat capacity and the diffusivity too are the vibrations' alone.", "Pu is taken as one isotope, and the defects that radioactive decay leaves in a real crystal, which lower its conductivity, are left out.", "Wavevectors q are in the reciprocal axes of the conventional cell.", "The vibrations are calculated without spin–orbit coupling, which can shift them with such heavy atoms.", "We haven't tested the vibrations of any compound of Np, Pu, Am or Cm against measurement.", "The remaining notes are on the crystal's structure and ground state.", "A partly filled 5f shell has several states in r²SCAN, and a calculation can end in one that is up to 0.1 eV per atom above the lowest, with another gap and another ranking of the magnetic orders.", "r²SCAN puts the filled 5f levels of plutonium too high and the empty ones too low, so the real gap may be much wider than r²SCAN's, as it was by 1.5 to 2 eV in our tests of three dioxides.", "With spin–orbit coupling a gap in r²SCAN is usually too narrow, so it needn't be nearer the real one than the gap without.", "r²SCAN can choose the wrong magnetic order, or give one to a crystal that really has none."], "caution": "Some of these results are doubtful; see the notes after them.", "structure": {"cell": {"a": 7.774, "b": 8.332, "c": 7.693, "beta": 119.37}, "sites": [["K", "2a", 0, 0, 0], ["K", "4e", 0.4123, 0.1954, 0.4589], ["Pu", "2c", 0, 0, 0.5], ["O", "4e", 0.133, 0.1946, 0.5782], ["O", "4e", 0.1706, 0.5651, 0.9039], ["O", "4e", 0.2241, 0.604, 0.32], ["O", "4e", 0.4458, 0.5028, 0.6883], ["H", "4e", 0.1902, 0.7147, 0.3313], ["H", "4e", 0.3628, 0.5404, 0.5477], ["H", "4e", 0.4304, 0.5374, 0.3016]], "relaxed_in": "r²SCAN", "starting_structure": "a calculated one from the Materials Project"}, "values": {"conductivity_W_per_m_K": 1.0, "conductivity_by_axis_W_per_m_K": {"a": 0.96, "b": 0.91, "c": 1.1}, "principal_conductivities_W_per_m_K": [0.91, 0.95, 1.1], "isotopically_pure_conductivity_W_per_m_K": 1.0, "conductivity_in_100_nm_grains_W_per_m_K": 0.92, "conductivity_by_axis_within_one_100_nm_grain_W_per_m_K": {"a": 0.89, "b": 0.82, "c": 1.0}, "frequency_below_which_heat_is_carried_in_100_nm_grains_cm-1": {"50%": 40, "90%": 157}, "percent_of_heat_by_the_lowest_three_branches_in_100_nm_grains": 66, "lattice_thermal_diffusivity_mm2_per_s": 0.47, "isochoric_heat_capacity_MJ_per_m3_K": 2.16, "heat_carriers": {"median_free_path_nm": 8.7, "median_speed_km_per_s": 1.8, "median_lifetime_ps": 4.6, "percent_of_heat_capacity_that_carries_half_the_heat": 0.89}, "frequency_below_which_heat_is_carried_cm-1": {"50%": 39, "90%": 140}, "percent_of_heat_by_frequency_cm-1": {"0 to 25": 18, "25 to 50": 51, "50 to 75": 13, "75 to 100": 4, "100 to 125": 3, "125 to 150": 2, "150 to 175": 2, "175 to 200": 2, "200 to 225": 1, "over 225": 5}, "percent_of_heat_by_branch": {"1": 22, "2": 25, "3": 22, "4": 4, "5": 6, "6": 1, "7 to 108": 19}, "modes_that_carry_the_most_heat": [{"branch": 3, "at": "q = (1/5, 0, −1/5)", "equivalent_wavevectors": 2, "frequency_cm-1": 38, "speed_km_per_s": 3.4, "lifetime_ps": 8.5, "percent_of_heat": 4.3}, {"branch": 3, "at": "q = (0, 1/5, 0)", "equivalent_wavevectors": 2, "frequency_cm-1": 30, "speed_km_per_s": 3.6, "lifetime_ps": 7.8, "percent_of_heat": 3.7}, {"branch": 3, "at": "q = (1/5, 0, 0)", "equivalent_wavevectors": 2, "frequency_cm-1": 36, "speed_km_per_s": 3.3, "lifetime_ps": 6.8, "percent_of_heat": 3.2}, {"branch": 2, "at": "q = (0, 0, 1/5)", "equivalent_wavevectors": 2, "frequency_cm-1": 22, "speed_km_per_s": 2.1, "lifetime_ps": 15, "percent_of_heat": 2.8}, {"branch": 1, "at": "q = (0, 1/5, 0)", "equivalent_wavevectors": 2, "frequency_cm-1": 15, "speed_km_per_s": 1.8, "lifetime_ps": 24, "percent_of_heat": 2.7}, {"branch": 1, "at": "q = (0, 1/5, 1/5)", "equivalent_wavevectors": 4, "frequency_cm-1": 26, "speed_km_per_s": 1.9, "lifetime_ps": 10, "percent_of_heat": 2.7}, {"branch": 3, "at": "q = (0, 0, 1/5)", "equivalent_wavevectors": 2, "frequency_cm-1": 40, "speed_km_per_s": 3.4, "lifetime_ps": 4.9, "percent_of_heat": 2.5}, {"branch": 3, "at": "q = (1/5, 1/5, −1/5)", "equivalent_wavevectors": 4, "frequency_cm-1": 44, "speed_km_per_s": 2.6, "lifetime_ps": 5.0, "percent_of_heat": 2.4}], "heat_capacity_weighted_anharmonic_linewidth_percent_of_frequency": 4.6, "cubic_forces_at_classical_thermal_displacements_percent_of_harmonic": 19, "four_phonon_percent_of_heat_carrying_phonons_scattering": 10, "tunnelling_percent_of_conductivity": 33}, "ground_state": {"method": "r²SCAN", "program": "dft", "energy_above_hull_meV_per_atom": 0, "magnetic_order": "ferromagnetic", "kind_of_order_is_decided_in_this_method": false}, "notes_on_the_results": {"notes": ["The isotopes' scattering is by Tamura's formula, with each atom's density of modes from our own sum over 9,259 wavevectors, in place of phono3py's widths.", "The four-phonon rates are our own sum of the golden rule. Beside the quartic constants, their amplitude has the cubic ones in second order, which cancel much of the quartic term where stiff bonds swing.", "Resonances, which the three-phonon rates already count, are subtracted from the four-phonon ones, and a rate that then falls below zero is set to zero.", "The direction of the lowest principal value lies along b.", "The conductivity would be 8% higher without four-phonon scattering, and unchanged in the relaxation-time approximation.", "Our own correction for the longest sound waves, which phono3py's mesh samples poorly, gives 13% of the conductivity.", "The grains' walls are taken to scatter every phonon. The conductivity in grains includes 0.33 W/(m K) of tunnelling, which was calculated again with the walls' scattering added to the modes' widths. The values by axis within one grain include tunnelling.", "Tunnelling isn't calculated again for the mean values without four-phonon scattering and with one isotope of each element, but is held at 0.33 W/(m K).", "By the fitted force constants, the lowest optical mode at Γ is 47 cm⁻¹, with 55% of its kinetic energy on Pu, 29% on O and 15% on K; and the lowest mode of the waves that double the cell, at q = (1/2, 0, 0), is 33 cm⁻¹, with 62% of its kinetic energy on Pu, 24% on O and 13% on K (12% on K1). Under 40 cm⁻¹ the fit can be off by tens of cm⁻¹, and can hide a weak instability. A mode can be low because its atoms are heavy, so these shares needn't show which atom is held most loosely.", "At 300 K its phonons are strongly damped. Heat then also shifts their frequencies, which is left out, and can change the value by a third or more.", "A separate calculation of its harmonic spectrum, by frozen waves, found no imaginary mode at its own wavevectors.", "The remaining notes are on the crystal's structure and ground state.", "The ground state's moments on plutonium are the spins alone, without the orbital moments that spin–orbit coupling brings. The real moments on plutonium, and their order, may be quite different, or they may vanish.", "The magnetic order is undecided, since the lowest states are too close to rank with confidence."]}, "run_times": {"this_property": ["Drawing of randomly displaced supercells: 5 s on 4 vCPUs (AMD EPYC).", "r²SCAN single point, 74 runs (spin-polarised): from 1.8 min (108 atoms, 4 k-points) to 17 min (180 atoms, 6 k-points) on 16 vCPUs (AMD EPYC), summing to 7.1 h.", "PBEsol+U single point, 2 runs (36 atoms, 3×3×3 k-mesh, spin-polarised): 42 to 46 s each on 4 vCPUs (AMD EPYC).", "PBEsol+U single point (36 atoms, 90 k-points, spin-polarised): 47 s on 16 vCPUs (AMD EPYC).", "PBEsol+U search for the lowest filling of the orbitals (36 atoms, 8 k-points, spin-polarised, light settings): 23 s on 4 vCPUs (AMD EPYC).", "PBEsol+U relaxation (36 atoms, 3×3×3 k-mesh, spin-polarised, 9 steps): 1.9 min on 16 vCPUs (AMD EPYC).", "PBEsol+U single point with band energies, 2 runs (36 atoms, 90 k-points, spin-polarised): 39 s (bands at 24 k-points) and 41 s (bands at 47 k-points) on 16 vCPUs (AMD EPYC).", "PBEsol+U DFPT permittivity and Born charges with their ground state (36 atoms, 32 k-points, 32-point k-mesh for the field's response in a reduced basis, spin-polarised): 5.7 min on 16 vCPUs (AMD EPYC).", "phono3py and our own script, phonon Boltzmann transport with three-phonon scattering and randomly sampled four-phonon processes, after a fit of force constants to given forces (36 atoms, 125 three-phonon q-points): 26 min on 16 vCPUs (AMD EPYC).", "Together these used 123 vCPU-hours."]}}